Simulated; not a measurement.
{"formula": "Ba2PdAu3Sb4", "space_group": "P-4m2", "property": "Mössbauer parameters", "of": {"nucleus": "121Sb"}, "method": {"name": "r²SCAN+rVV10", "program": "dft", "known_error": "In our tests its isomer shifts missed 16 measured ones by 0.5 mm/s on average, and its quadrupole couplings missed 83 measured ones of various elements, three of them Sb's, by 10% in the median."}, "notes": ["The parameters are for atoms at rest. Velocities are for the γ ray of 37.13 keV. The coupling is eQVzz, for the ground level's tabulated quadrupole moment Q of −543 mb (Stone, IAEA, INDC(NDS)-0833, 2021). A site's number counts its element's sites in the structure's order.", "The isomer shift is against InSb, from the density at the nucleus by a straight line that is fitted to the measured shifts of 16 sites. In our tests that line put InSb itself at +0.47 mm/s, and not at zero. How well it ranks similar crystals hasn't been tested.", "Spin–orbit coupling is left out, which can move the gradients at and beside Au and Sb. In our tests it moved some heavy elements' by next to nothing, and Bi's in Bi₂Se₃ by over half."], "values": {"sites": {"Sb1": {"isomer_shift_mm_per_s": -2.04, "quadrupole_coupling_mm_per_s": 9.91, "Vzz_1e21_V_per_m2": -22.6, "asymmetry": 0, "Vzz_axis": "along c"}, "Sb2": {"isomer_shift_mm_per_s": -2.14, "quadrupole_coupling_mm_per_s": 9.89, "Vzz_1e21_V_per_m2": -22.6, "asymmetry": 0, "Vzz_axis": "along c"}, "Sb3": {"isomer_shift_mm_per_s": 0.77, "quadrupole_coupling_mm_per_s": 3.96, "Vzz_1e21_V_per_m2": -9.04, "asymmetry": 0.23, "Vzz_axis": "at right angles to c"}}, "mean_isomer_shift_mm_per_s": -0.66}, "structure": {"cell": {"a": 4.837, "c": 11.035}, "sites": [["Ba", "2g", 0, 0.5, 0.2414], ["Pd", "1a", 0, 0, 0], ["Au", "1b", 0.5, 0.5, 0], ["Au", "2g", 0, 0.5, 0.6333], ["Sb", "1c", 0.5, 0.5, 0.5], ["Sb", "1d", 0, 0, 0.5], ["Sb", "2g", 0, 0.5, 0.8785]], "relaxed_in": "r²SCAN+rVV10", "starting_structure": "a calculated one from the Alexandria database"}, "ground_state": {"method": "r²SCAN+rVV10", "program": "dft", "energy_above_hull_meV_per_atom": 39, "magnetic_order": "none"}, "notes_on_the_results": {"notes": ["By Löwdin's projections, Sb1's valence shell holds 1.75 s and 3.48 p electrons, of which the p orbital along the axis of Vzz holds 1.32 electrons, and the two across it 1.08 each on average; Sb2's valence shell holds 1.75 s and 3.46 p electrons, of which the p orbital along the axis of Vzz holds 1.30 electrons, and the two across it 1.08 each on average; Sb3's valence shell holds 1.60 s and 3.66 p electrons, of which the p orbital along the axis of Vzz holds 1.24 electrons, and the two across it 1.21 each on average. These counts move charge from anions to cations, so they compare only between sites with like neighbours, and to about 0.03 electron. In our tests such counts followed large changes of a gradient, but not always those of about 10%. In a few test crystals an s electron was worth about −19 mm/s of shift, and a p electron +1."]}, "run_times": {"this_property": ["r²SCAN+rVV10 single point with electric field gradients, 2 runs (10 atoms): 23 s (726 k-points) and 49 s (1,440 k-points) on 16 vCPUs (Intel Xeon).", "r²SCAN+rVV10 single point (10 atoms, 384 k-points): 97 s on 4 vCPUs (Intel Xeon).", "Together these used 26 vCPU-minutes."]}}